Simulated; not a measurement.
{"formula": "Ho4Ni11In20", "space_group": "C2/m", "property": "electric field gradients and quadrupole couplings", "method": {"name": "r²SCAN", "program": "our DFT code", "known_error": "In our tests on 74 crystals, 83 quadrupole couplings of various elements lay typically 10% from the measured ones, and within 25% four times in five, though small ones can be far off."}, "notes": ["The gradients are for atoms at rest. Vzz is the tensor's principal value of largest size. A coupling is the size of eQVzz/h, for the isotope's tabulated quadrupole moment Q (Stone, IAEA, INDC(NDS)-0833, 2021). A site's number counts its element's sites in the structure's order.", "Spin–orbit coupling is left out, which can move the gradients at and beside In. In our tests it moved some heavy elements' by next to nothing, and Bi's in Bi₂Se₃ by over half.", "In our tests on five metals of lanthanides with 4f in the core, each relaxed in both codes, our DFT code's and VASP's gradients at atoms other than the lanthanide and Pt differed by up to a quarter, and small ones and their asymmetries by more.", "Any hyperfine field from the 4f moments of Ho is left out.", "The remaining notes are on the crystal's structure and ground state.", "Ho is calculated as trivalent, with its 4f electrons held in the core, so their moment and levels are left out. Its PAW file is pslibrary's, regenerated with an added f projector that was set by agreement with VASP."], "caution": "Some of these results are doubtful; see the notes after them.", "values": {"sites": {"Ho1": {"Vzz_1e21_V_per_m2": null}, "Ho2": {"Vzz_1e21_V_per_m2": null}, "Ni1": {"Vzz_1e21_V_per_m2": 2.6, "asymmetry": 0.42, "isotope": "61Ni", "quadrupole_coupling_size_MHz": 10.2, "highest_NQR_line_MHz": 5.24}, "Ni2": {"Vzz_1e21_V_per_m2": -1.27, "asymmetry": 0.32, "isotope": "61Ni", "quadrupole_coupling_size_MHz": 4.96, "highest_NQR_line_MHz": 2.52}, "Ni3": {"Vzz_1e21_V_per_m2": 0.97, "asymmetry": 0.94, "isotope": "61Ni", "quadrupole_coupling_size_MHz": 3.79, "highest_NQR_line_MHz": 2.16}, "Ni4": {"Vzz_1e21_V_per_m2": -1.07, "asymmetry": 0.68, "isotope": "61Ni", "quadrupole_coupling_size_MHz": 4.18, "highest_NQR_line_MHz": 2.25}, "Ni5": {"Vzz_1e21_V_per_m2": -0.66, "asymmetry": 0.31, "isotope": "61Ni", "quadrupole_coupling_size_MHz": 2.6, "highest_NQR_line_MHz": 1.32}, "Ni6": {"Vzz_1e21_V_per_m2": -1.17, "asymmetry": 0.94, "isotope": "61Ni", "quadrupole_coupling_size_MHz": 4.6, "highest_NQR_line_MHz": 2.62}, "In1": {"Vzz_1e21_V_per_m2": -13.0, "asymmetry": 0.78, "Vzz_axis": "towards a neighbouring Ni", "isotope": "115In", "quadrupole_coupling_size_MHz": 243, "highest_NQR_line_MHz": 38.4}, "In2": {"Vzz_1e21_V_per_m2": -7.9, "asymmetry": 0.79, "Vzz_axis": "towards a neighbouring Ni", "isotope": "115In", "quadrupole_coupling_size_MHz": 147, "highest_NQR_line_MHz": 23.3}, "In3": {"Vzz_1e21_V_per_m2": -11.7, "asymmetry": 0.85, "Vzz_axis": "towards a neighbouring Ni", "isotope": "115In", "quadrupole_coupling_size_MHz": 219, "highest_NQR_line_MHz": 34.3}, "In4": {"Vzz_1e21_V_per_m2": 4.56, "asymmetry": 0.88, "Vzz_axis": "at 16° to its shortest bond (to Ni)", "isotope": "115In", "quadrupole_coupling_size_MHz": 85.0, "highest_NQR_line_MHz": 13.2}, "In5": {"Vzz_1e21_V_per_m2": 8.41, "asymmetry": 0.42, "Vzz_axis": "along a", "isotope": "115In", "quadrupole_coupling_size_MHz": 157, "highest_NQR_line_MHz": 25.8}, "In6": {"Vzz_1e21_V_per_m2": 9.78, "asymmetry": 0.34, "Vzz_axis": "at 89° to its shortest bond (to Ni)", "isotope": "115In", "quadrupole_coupling_size_MHz": 182, "highest_NQR_line_MHz": 30.1}, "In7": {"Vzz_1e21_V_per_m2": -4.0, "asymmetry": 0.63, "Vzz_axis": "at 63° to its shortest bond (to Ni)", "isotope": "115In", "quadrupole_coupling_size_MHz": 74.6, "highest_NQR_line_MHz": 12.0}, "In8": {"Vzz_1e21_V_per_m2": -17.3, "asymmetry": 0.76, "Vzz_axis": "towards a neighbouring Ni", "isotope": "115In", "quadrupole_coupling_size_MHz": 323, "highest_NQR_line_MHz": 51.2}, "In9": {"Vzz_1e21_V_per_m2": 6.36, "asymmetry": 0.38, "Vzz_axis": "towards a neighbouring Ni", "isotope": "115In", "quadrupole_coupling_size_MHz": 119, "highest_NQR_line_MHz": 19.6}, "In10": {"Vzz_1e21_V_per_m2": -1.47, "asymmetry": 0.68, "Vzz_axis": "at 57° to its shortest bond (to Ni)", "isotope": "115In", "quadrupole_coupling_size_MHz": 27.5, "highest_NQR_line_MHz": 4.4}}}, "structure": {"cell": {"a": 22.45, "b": 4.295, "c": 16.506, "beta": 124.67}, "sites": [["Ho", "4i", 0.2717, 0, 0.6745], ["Ho", "4i", 0.3815, 0, 0.1689], ["Ni", "2a", 0, 0, 0], ["Ni", "4i", 0.0067, 0, 0.6949], ["Ni", "4i", 0.1529, 0, 0.3785], ["Ni", "4i", 0.2477, 0, 0.8835], ["Ni", "4i", 0.3649, 0, 0.3981], ["Ni", "4i", 0.4775, 0, 0.9001], ["In", "4i", 0.0408, 0, 0.878], ["In", "4i", 0.1022, 0, 0.491], ["In", "4i", 0.111, 0, 0.1905], ["In", "4i", 0.1283, 0, 0.6963], ["In", "4i", 0.2035, 0, 0.0022], ["In", "4i", 0.2539, 0, 0.2098], ["In", "4i", 0.2976, 0, 0.4968], ["In", "4i", 0.3855, 0, 0.9489], ["In", "4i", 0.4367, 0, 0.7102], ["In", "4i", 0.4899, 0, 0.4046]], "relaxed_in": "r²SCAN", "starting_structure": "a calculated one from the Materials Project"}, "ground_state": {"method": "r²SCAN", "program": "our DFT code", "energy_above_hull_meV_per_atom": 10, "magnetic_order_without_4f_moments": "none"}, "notes_on_the_results": {"notes": ["In 10²¹ V/m², Vzz comes out as +9.53 (asymmetry 0.53) at Ho1 and +12.0 (asymmetry 0.29) at Ho2. That isn't given as a value, since the 4f electrons are frozen as a round shell, which leaves out their own gradient.", "By Löwdin's projections, In1's p orbital along the axis of Vzz holds 0.89 electrons, and the two across it 0.71 each on average; In3's p orbital along the axis of Vzz holds 0.87 electrons, and the two across it 0.71 each on average; In8's p orbital along the axis of Vzz holds 0.87 electrons, and the two across it 0.62 each on average. These counts move charge from anions to cations, so they compare only between sites with like neighbours, and to about 0.03 electron. In our tests such counts followed large changes of a gradient, but not always those of about 10%.", "The gradient at Ni1, Ni2, Ni3, Ni4, Ni5 and Ni6 is less sure than the known error says. In our repeats of gradients over 0.3 × 10²¹ V/m² that passed our other checks, our DFT code's and VASP's sizes differed by over a quarter at 17 of 48 sites of Ni and 12 of 44 of Ir, against 4% of all others.", "At Ni1, Ni2, Ni3, Ni4, Ni5 and Ni6, a coarser mesh of k-points may change the gradient by up to a quarter, or by 0.04 × 10²¹ V/m² where it is small.", "Where the asymmetry is near 1, Vzz's sign and axis say little."]}, "run_times": {"this_property": ["Our DFT code, r²SCAN single point with electric field gradients, 2 runs (35 atoms): 76 s (96 k-points) and 2.4 min (192 k-points) on 16 vCPUs (AMD EPYC).", "Our DFT code, r²SCAN single point (35 atoms, 144 k-points): 1.9 min on 16 vCPUs (AMD EPYC).", "Together these used 88 vCPU-minutes."]}}